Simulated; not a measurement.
{"formula": "BaNiO3", "space_group": "P6_3/mmc", "property": "effective masses", "method": {"name": "r²SCAN+U without spin–orbit coupling or phonons, as the bare bands' conductivity masses, averaged over each edge's carriers at 300 K", "program": "The DFT code and BoltzTraP2 26.3.1", "known_error": "We have no test on bands as narrow as its holes', whose masses depend strongly on the functional and the U, and whose real carriers often hop as small polarons."}, "notes": ["A carrier's mass is the harmonic mean over directions.", "The distance to the next band is the least at one k-point, among the states within 0.1 eV of the edge.", "Coordinates of k are in the reciprocal axes of the conventional cell.", "The remaining notes are on the crystal's structure and ground state.", "In a compound of low-spin Fe, Co or Ni without moments, the gap in r²SCAN+U can be too wide as well as too narrow."], "caution": "Some of these results are doubtful; see the notes after them.", "structure": {"cell": {"a": 5.65, "c": 4.779}, "sites": [["Ba", "2c", "1/3", "2/3", 0.25], ["Ni", "2a", 0, 0, 0], ["O", "6h", 0.8531, 0.7062, 0.25]], "relaxed_in": "r²SCAN+U (U = 2.4 eV on Ni)", "starting_structure": "a calculated one from the Materials Project"}, "values": {"electron_mass_mₑ": 2.1, "electron_masses_by_direction_mₑ": {"in the ab plane": 3.3, "along c": 1.2}, "electron_density_of_states_mass_mₑ": 6.7, "effective_density_of_conduction_states_at_300_K_per_cm3": 4.3e+20, "conduction_bottom_at": "near k = (0.5, 0, 0.36)", "distance_to_the_next_conduction_band_eV": 0.0, "hole_mass_mₑ": 3.6, "hole_masses_by_direction_mₑ": {"in the ab plane": 3.5, "along c": 3.8}, "hole_density_of_states_mass_mₑ": 5.6, "effective_density_of_valence_states_at_300_K_per_cm3": 3.4e+20, "valence_top_at": "Γ", "distance_to_the_next_valence_band_eV": 0.0}, "ground_state": {"method": "r²SCAN+U", "program": "dft", "energy_above_hull_meV_per_atom": 0, "magnetic_order": "none"}, "notes_on_the_results": {"notes": ["HSE06 puts the conduction bottom at Γ, so the electrons' masses may differ from these.", "The remaining notes are on the crystal's structure and ground state.", "The crystal's relaxation began in space group P6_3mc with 10 atoms in the primitive cell, and ended within 0.03 Å of the higher symmetry of space group P6_3/mmc."]}, "run_times": {"this_property": ["r²SCAN+U single point with band energies, 2 runs (10 atoms, 392 k-points): 8 s (bands at 1 k-point) and 10 s (bands at 50 k-points) on 4 vCPUs (AMD EPYC).", "r²SCAN+U single point with band energies, 5 runs (10 atoms, 392 k-points): from 7 s (bands at 202 k-points) to 22 s (bands at 156 k-points) on 16 vCPUs (AMD EPYC), summing to 60 s.", "BoltzTraP2, band interpolation and Boltzmann transport (10 atoms, 10 bands, 622 irreducible k-points): 51 s on 4 vCPUs (AMD EPYC).", "Together these used 21 vCPU-minutes."]}}